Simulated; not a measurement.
{"formula": "MgHfIrAl", "space_group": "F-43m", "property": "relaxed structure and formation energy", "method": {"name": "r²SCAN", "program": "dft", "known_error": "On alloys and other crystals with few anions or none in our tests, it missed measured formation enthalpies by 0.05 eV per atom and volumes by 1.5% on average. Its competing phases and elements may have used any of our builds. Put on one zero, their energies agreed within 0.13 meV per atom in nine of ten, but about one magnetic run in fifty ended in another state."}, "notes": ["A learned potential took the relaxation's first steps, and DFT finished it. No distortion of lower symmetry was looked for, except any that an order of spins or orbitals brings, so the crystal may be unstable against one.", "The values with spin–orbit coupling rest on a further run, with no atom moved. All the others leave it out.", "The hull is built from a list of measured and predicted phases of these elements, in the same method. Most of those were relaxed by a learned potential and then loosely by DFT, which in a few left the potential's cell as it was.", "In our tests the cohesive energies of 22 transition metals missed by 0.4 eV per atom on average, and a compound carries its elements' errors in proportion.", "Our list of phases has no other structure of this formula, so none was compared.", "In an intermetallic compound, boride, carbide or silicide of a transition metal, the gap in r²SCAN can be too wide as well as too narrow."], "structure": {"cell": {"a": 6.387}, "sites": [["Mg", "4a", 0, 0, 0], ["Hf", "4c", 0.25, 0.25, 0.25], ["Ir", "4b", 0.5, 0.5, 0.5], ["Al", "4d", 0.75, 0.75, 0.75]], "relaxed_in": "r²SCAN", "before_relaxation": {"source": "a calculated one from the Open Quantum Materials Database", "space_group": "F-43m", "cell": {"a": 6.422}, "sites": [["Mg", "4a", 0, 0, 0], ["Hf", "4c", 0.25, 0.25, 0.25], ["Ir", "4b", 0.5, 0.5, 0.5], ["Al", "4d", 0.75, 0.75, 0.75]]}}, "values": {"formation_energy_eV_per_atom": -0.706, "energy_above_hull_meV_per_atom": 56, "cohesive_energy_eV_per_atom": 5.4, "band_gap_eV": 1.22, "gap_is_direct": false, "least_direct_gap_eV": 1.66, "density_g_per_cm3": 10.76, "volume_Å3_per_atom": 16.28, "magnetic_order": "none", "formation_energy_with_spin_orbit_eV_per_atom": -0.71, "band_gap_with_spin_orbit_eV": 1.21, "least_direct_gap_with_spin_orbit_eV": 1.6, "dimensions_of_bonding": 3, "is_polar": false, "nearest_neighbours_Å": {"Hf–Ir": 2.77, "Ir–Al": 2.77, "Mg–Hf": 2.77}, "neighbours": {"Mg": "4 Hf at 2.77 Å, 4 Al at 2.77 Å and 6 Ir at 3.19 Å", "Hf": "4 Mg at 2.77 Å, 4 Ir at 2.77 Å and 6 Al at 3.19 Å", "Ir": "4 Hf at 2.77 Å, 4 Al at 2.77 Å and 6 Mg at 3.19 Å", "Al": "4 Ir at 2.77 Å, 4 Mg at 2.77 Å and 6 Hf at 3.19 Å"}, "lowest_mixture_of_other_formulas": [{"formula": "HfIrAl", "space_group": "Pnma", "share_of_atoms": 0.75, "formation_energy_eV_per_atom": -1.016, "structure_is_from": "OQMD"}, {"formula": "Mg", "share_of_atoms": 0.25}], "energy_above_that_mixture_meV_per_atom": 56}, "notes_on_the_results": {"notes": ["The formation energy is relative to hcp Mg, hcp Hf, fcc Ir and fcc Al.", "No moments survive from a start with parallel spins.", "The band gap is indirect, from L to X. The least direct gap lies at L."]}, "run_times": {"relaxation_and_ground_state": ["The learned potential PET-MAD, first guess at the structure, which DFT may not use (4 atoms): 13 s on 4 vCPUs (AMD EPYC).", "r²SCAN single point, 3 runs (4 atoms): from 5 s (5×5×5 k-mesh, spin-polarised) to 7 s (8×8×8 k-mesh) on 4 vCPUs (AMD EPYC), summing to 17 s.", "r²SCAN relaxation (4 atoms, 5×5×5 k-mesh, 4 steps): 8 s on 4 vCPUs (AMD EPYC).", "r²SCAN single point with band energies, 3 runs (4 atoms, 5×5×5 k-mesh): from 5 s (bands at 20 k-points) to 7 s (bands at 47 k-points) on 4 vCPUs (AMD EPYC), summing to 18 s.", "r²SCAN+SOC single point with band energies (4 atoms, 5×5×5 k-mesh, bands at 9 k-points): 8 s on 4 vCPUs (AMD EPYC).", "Together these used 4.3 vCPU-minutes."]}}